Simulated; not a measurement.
{"material": "amorphous Si₃₇Te₆₃", "family": "selector and phase-change alloys", "design": {"base": "Te", "second": "Si", "second_percent": 37, "third": null, "third_percent": 0, "fourth": null, "fourth_percent": 0}, "nominal_atomic_percent": {"Si": 37.0, "Te": 63.0}, "method": "One cell of this glass, which learned potentials quenched from the melt and DFT then relaxed. One cell's values scatter about the glass's. The melts were cooled under a load, which was chosen to bring six trial glasses near their measured densities. So fast a quench leaves more disorder than a real glass has, and the composition may really crystallise or unmix. VASP then calculated the cells in r²SCAN+rVV10 at one k-point, without spin. A cell counts as relaxed if no force is over 0.15 eV/Å. A learned potential proposes how the ions follow a strain or a field, and directions in which it slides are pinned. That can leave one cell's modulus a fifth too high. The moduli are Voigt's averages, an upper bound. Neighbours are counted within 0.4 Å of the sum of their covalent radii but not across four-membered rings, and their means are over the atoms. The mean bond length averages each kind of bond's median. The formation energy is from the elements' crystals and molecules, whose runs had their own cutoff and k-meshes, with no correction. The electrons' responses are plain r²SCAN's. The spectrum is of independent electrons on a finer mesh, with the empty bands raised by HSE06's shift. Tauc's line is fitted where α is 100,000 to 400,000 per cm. The index is at 1550 nm, from that spectrum alone. The index leaves out the defects' absorption, below the Tauc gap or under 0.25 eV in r²SCAN. A nearly gapless cell's index can be a fifth from the others'.", "check_against_measurements": {"summary": "Against measurements on chalcogenide films and glasses, this method's mean error, and its root-mean-square error in a change, were: density 3% low and 4% (32 cases, and 1 with no value); Young's modulus 14% low and 20% (32 cases); index 7% high and 11% (18 cases); dielectric constant κ 4% high and 24% (8 cases, and 2 with no value); Tauc gap 22% low and 29% (27 cases). Over amorphous materials of all sorts, they were 1% high and 2% for 50 bond lengths, and 1% high and 13% for 53 coordination numbers. Between like materials the Tauc gap did no better than predicting no change. There were too few cases to judge dielectric constant κ. No formation energy or thermal conductivity was compared.", "properties": {"density": {"bar": "met", "least_change_taken_as_resolved": "10%"}, "Young's modulus": {"bar": "missed, with an error in a change of 20%, against a bar of 13% and 44% for predicting no change", "least_change_taken_as_resolved": "22%"}, "refractive index": {"bar": "missed, with an error in a change of 11%, against a bar of 3.5% and 22% for predicting no change", "least_change_taken_as_resolved": "13%"}, "mean bond length": {"bar": "missed, with an error in a change of 2.7% among films, against a bar of 2% and 22% for predicting no change", "least_change_taken_as_resolved": "4%"}, "mean coordination number": {"bar": "missed, with an error in a change of 13% (15% among films), against a bar of 10% and 69% for predicting no change", "least_change_taken_as_resolved": "17%"}}, "failed": {"Tauc gap, between like materials": "an error in a change of 29%, against a bar of 9% and 24% for predicting no change"}}, "atoms_in_the_cell": {"Si": 37, "Te": 63}, "density_g_per_cm3": 4.348, "youngs_modulus_gpa": 19.858, "mean_coordination": 2.74, "mean_bond_length_angstrom": 2.522, "formation_energy_ev_per_atom": 0.032, "bulk_modulus_gpa": 13.966, "shear_modulus_gpa": 7.862, "failures": [], "structure_from_the_learned_potential": {"cubic_cell_side_angstrom": 15.187, "positions_angstrom": {"Si": [[0.555, 10.103, 4.589], [2.204, 8.459, 5.064], [12.855, 2.52, 8.851], [5.232, 12.856, 13.071], [3.746, 0.889, 12.532], [2.162, 4.892, 4.063], [3.144, 4.239, 13.356], [2.656, 0.853, 3.244], [9.779, 3.066, 1.789], [6.232, 8.549, 2.288], [4.541, 8.742, 5.608], [13.332, 5.483, 11.417], [2.096, 14.451, 12.502], [12.537, 12.316, 13.707], [5.947, 3.625, 7.944], [0.962, 11.015, 13.558], [0.365, 11.524, 11.329], [9.375, 13.14, 5.105], [14.116, 4.084, 6.651], [9.971, 12.222, 8.676], [6.931, 10.077, 14.731], [9.906, 4.927, 9.692], [1.401, 1.613, 15.037], [9.347, 14.909, 2.585], [6.656, 5.802, 7.366], [4.212, 14.863, 6.426], [9.532, 10.859, 11.645], [12.262, 4.742, 9.44], [1.895, 12.783, 5.271], [11.551, 14.863, 1.802], [5.359, 6.542, 5.492], [11.576, 12.417, 5.287], [0.108, 8.028, 11.664], [10.298, 4.321, 13.265], [8.688, 2.983, 10.254], [3.286, 5.465, 6.017], [6.674, 1.429, 7.551]], "Te": [[11.95, 13.451, 7.633], [12.815, 7.873, 12.045], [9.203, 5.948, 7.456], [7.13, 12.591, 14.674], [4.777, 0.233, 8.789], [13.111, 6.244, 7.588], [1.805, 11.698, 3.021], [12.048, 0.908, 10.433], [9.647, 0.484, 4.972], [4.705, 9.247, 0.347], [0.716, 9.592, 9.783], [9.243, 4.034, 4.055], [0.629, 5.696, 10.9], [8.37, 12.616, 2.856], [6.278, 3.734, 10.454], [3.985, 12.364, 6.579], [15.165, 11.676, 6.481], [4.199, 6.443, 12.988], [6.14, 6.137, 3.094], [0.025, 0.444, 13.207], [10.408, 9.844, 9.509], [3.887, 1.08, 15.01], [15.011, 3.964, 4.292], [1.551, 8.586, 13.702], [8.048, 1.311, 1.152], [11.378, 5.674, 3.895], [11.668, 9.861, 5.435], [1.163, 4.137, 14.91], [2.105, 13.126, 10.364], [6.012, 15.088, 12.107], [9.507, 5.119, 0.339], [9.063, 2.21, 12.633], [5.43, 4.229, 14.304], [9.263, 13.252, 10.919], [12.213, 2.456, 6.412], [2.055, 7.167, 2.846], [4.329, 14.326, 2.792], [5.384, 6.938, 9.234], [7.299, 9.487, 12.188], [8.475, 8.912, 1.118], [5.075, 9.422, 7.988], [5.91, 10.237, 4.12], [12.818, 3.941, 13.348], [8.97, 1.075, 8.597], [5.029, 11.065, 11.315], [3.493, 3.384, 7.385], [10.736, 10.477, 13.824], [2.848, 2.84, 11.27], [1.588, 7.028, 7.044], [11.552, 14.53, 14.442], [0.176, 2.851, 8.495], [13.639, 8.944, 3.735], [2.858, 12.768, 14.347], [3.715, 3.157, 3.004], [9.471, 6.263, 11.823], [12.167, 2.155, 1.896], [8.049, 12.188, 7.006], [13.003, 13.372, 3.358], [1.735, 0.228, 5.639], [0.466, 0.646, 1.966], [14.392, 11.585, 0.085], [13.282, 12.623, 11.297], [6.171, 0.57, 5.174]]}}, "structure_relaxed_by_dft": {"cubic_cell_side_angstrom": 15.135, "positions_angstrom": {"Si": [[0.552, 9.991, 4.484], [2.181, 8.356, 4.97], [12.778, 2.631, 8.743], [5.321, 12.863, 12.95], [3.783, 0.961, 12.442], [2.141, 4.839, 4.009], [3.168, 4.316, 13.374], [2.562, 0.8, 3.244], [9.611, 2.981, 1.827], [6.163, 8.57, 2.357], [4.455, 8.67, 5.603], [13.254, 5.465, 11.364], [2.127, 14.47, 12.336], [12.554, 12.304, 13.706], [5.912, 3.61, 7.929], [1.065, 11.039, 13.416], [0.342, 11.552, 11.218], [9.339, 12.936, 5.09], [13.993, 4.229, 6.515], [10.012, 12.118, 8.626], [6.926, 10.117, 14.734], [9.847, 4.939, 9.653], [1.423, 1.639, 14.992], [9.225, 14.769, 2.56], [6.586, 5.796, 7.403], [4.15, 14.863, 6.446], [9.605, 10.849, 11.635], [12.177, 4.825, 9.37], [1.824, 12.722, 5.293], [11.441, 14.779, 1.842], [5.333, 6.492, 5.5], [11.547, 12.279, 5.238], [0.127, 8.033, 11.684], [10.265, 4.242, 13.259], [8.719, 2.94, 10.196], [3.273, 5.381, 5.957], [6.684, 1.442, 7.515]], "Te": [[11.919, 13.419, 7.555], [12.804, 7.814, 12.203], [9.119, 6.015, 7.458], [7.197, 12.632, 14.572], [4.764, 0.281, 8.793], [12.98, 6.374, 7.553], [1.836, 11.692, 3.011], [12.016, 0.952, 10.282], [9.58, 0.344, 4.961], [4.664, 9.47, 0.423], [0.54, 9.564, 9.718], [9.019, 3.853, 4.108], [0.609, 5.722, 10.826], [8.281, 12.462, 2.851], [6.289, 3.623, 10.449], [3.91, 12.364, 6.636], [15.047, 11.508, 6.403], [4.402, 6.452, 13.147], [6.342, 6.183, 3.181], [0.073, 0.511, 13.11], [10.617, 9.816, 9.581], [3.907, 1.021, 14.942], [14.841, 4.163, 4.129], [1.796, 8.637, 13.524], [7.917, 1.209, 1.113], [11.115, 5.576, 3.983], [11.759, 9.741, 5.468], [1.177, 4.171, 14.916], [2.043, 13.155, 10.199], [6.072, 15.12, 12.023], [9.392, 5.015, 0.353], [9.039, 2.149, 12.575], [5.415, 4.062, 14.378], [9.222, 13.201, 10.827], [12.11, 2.562, 6.31], [2.194, 7.086, 2.735], [4.224, 14.209, 2.763], [5.294, 6.906, 9.284], [7.355, 9.435, 12.208], [8.399, 8.822, 1.145], [4.833, 9.355, 8.005], [5.781, 10.264, 4.182], [12.781, 3.891, 13.303], [8.994, 1.032, 8.547], [5.258, 11.0, 11.22], [3.455, 3.327, 7.373], [10.739, 10.477, 13.851], [2.851, 2.961, 11.266], [1.544, 6.936, 6.954], [11.693, 14.56, 14.447], [0.153, 3.005, 8.355], [13.573, 8.843, 3.612], [2.909, 12.798, 14.194], [3.687, 3.057, 3.034], [9.456, 6.214, 11.856], [12.019, 2.135, 1.942], [8.107, 11.811, 6.983], [12.952, 13.286, 3.339], [1.648, 0.2, 5.663], [0.396, 0.657, 1.924], [14.454, 11.514, 0.049], [13.241, 12.718, 11.312], [6.169, 0.493, 5.177]]}}, "run_times": ["melt and quench on a learned NEP in LAMMPS, and an anneal on PET-MAD-S 1.6, 6 runs (100 atoms): 1,344 to 1,421 s each on 4 vCPUs (AMD EPYC).", "r²SCAN+rVV10 relaxation in VASP, 6 runs (100 atoms): 491 to 1,530 s each on 16 vCPUs (AMD EPYC, Intel Xeon).", "r²SCAN response to a field in VASP, 3 runs (100 atoms): 1,683 to 3,640 s each on 16 vCPUs (AMD EPYC, Intel Xeon).", "r²SCAN+rVV10 force constants in VASP, 3 runs (100 atoms): 567 to 1,135 s each on 16 vCPUs (AMD EPYC, Intel Xeon).", "r²SCAN+rVV10 elastic constants in VASP, 6 runs (100 atoms): 913 to 1,885 s each on 16 vCPUs (AMD EPYC, Intel Xeon).", "HSE06 levels in VASP, 4 runs (100 atoms): 174 to 1,545 s each on 16 vCPUs (AMD EPYC, Intel Xeon).", "r²SCAN optical spectrum in VASP, 4 runs (100 atoms): 487 to 1,063 s each on 16 vCPUs (AMD EPYC).", "r²SCAN response to a field in VASP, with no result: 118 s on 16 vCPUs (AMD EPYC)."]}